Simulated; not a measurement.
{"formula": "Cs2ZrTe3O12", "space_group": "R-3m", "property": "electric field gradients and quadrupole couplings", "method": {"name": "r²SCAN", "program": "dft", "known_error": "In our tests on 74 crystals, 83 quadrupole couplings of various elements lay typically 10% from the measured ones, and within 25% four times in five, though small ones can be far off."}, "notes": ["The gradients are for atoms at rest. Vzz is the tensor's principal value of largest size. A coupling is the size of eQVzz/h, for the isotope's tabulated quadrupole moment Q (Stone, IAEA, INDC(NDS)-0833, 2021). A site's number counts its element's sites in the structure's order.", "Spin–orbit coupling is left out, which can move the gradients at and beside Te. In our tests it moved some heavy elements' by next to nothing, and Bi's in Bi₂Se₃ by over half.", "The remaining notes are on the crystal's structure and ground state.", "The gap in r²SCAN is typically 20 to 30% too narrow, by our tests."], "structure": {"cell": {"a": 7.257, "c": 18.295}, "sites": [["Cs", "6c", 0, 0, 0.3742], ["Zr", "3a", 0, 0, 0], ["Te", "9d", 0.5, 0, 0.5], ["O", "18h", 0.1305, 0.8695, 0.1877], ["O", "18h", 0.1334, 0.8666, 0.9331]], "relaxed_in": "r²SCAN", "starting_structure": "a calculated one from the Alexandria database"}, "values": {"sites": {"Cs": {"Vzz_1e21_V_per_m2": -1.46, "asymmetry": 0.0, "isotope": "133Cs", "quadrupole_coupling_size_MHz": 0.121, "highest_NQR_line_MHz": 0.026}, "Zr": {"Vzz_1e21_V_per_m2": -6.43, "asymmetry": 0.0, "isotope": "91Zr", "quadrupole_coupling_size_MHz": 27.4, "highest_NQR_line_MHz": 8.21}, "Te": {"Vzz_1e21_V_per_m2": -18.3, "asymmetry": 0.3}, "O1": {"Vzz_1e21_V_per_m2": 14.5, "asymmetry": 0.54, "Vzz_axis": "at right angles to c", "isotope": "17O", "quadrupole_coupling_size_MHz": 8.95, "highest_NQR_line_MHz": 2.55}, "O2": {"Vzz_1e21_V_per_m2": 13.0, "asymmetry": 0.03, "Vzz_axis": "towards a neighbouring Te", "isotope": "17O", "quadrupole_coupling_size_MHz": 8.03, "highest_NQR_line_MHz": 2.41}}}, "ground_state": {"method": "r²SCAN", "program": "dft", "energy_above_hull_meV_per_atom": 0, "magnetic_order": "none"}, "notes_on_the_results": {"notes": ["By Löwdin's projections, O1's p orbital along the axis of Vzz holds 1.45 electrons, and the two across it 1.81 each on average; O2's p orbital along the axis of Vzz holds 1.46 electrons, and the two across it 1.79 each on average. These counts move charge from anions to cations, so they compare only between sites with like neighbours, and to about 0.03 electron. In our tests such counts followed large changes of a gradient, but not always those of about 10%."]}, "run_times": {"this_property": ["r²SCAN single point with electric field gradients (18 atoms, 5×5×5 k-mesh): 21 s on 4 vCPUs (Intel Xeon).", "r²SCAN single point (18 atoms, 5×5×5 k-mesh): 24 s on 4 vCPUs (Intel Xeon).", "Together these used 3.0 vCPU-minutes."]}}